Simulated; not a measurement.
{"formula": "Y8GaAs3Se4", "space_group": "R-3m", "property": "electric field gradients and quadrupole couplings", "method": {"name": "r²SCAN", "program": "dft", "known_error": "In our tests on 74 crystals, 83 quadrupole couplings of various elements lay typically 10% from the measured ones, and within 25% four times in five, though small ones can be far off."}, "notes": ["The gradients are for atoms at rest. Vzz is the tensor's principal value of largest size. A coupling is the size of eQVzz/h, for the isotope's tabulated quadrupole moment Q (Stone, IAEA, INDC(NDS)-0833, 2021). A site's number counts its element's sites in the structure's order."], "caution": "Some of these results are doubtful; see the notes after them.", "values": {"sites": {"Y1": {"Vzz_1e21_V_per_m2": 0.49, "asymmetry": 0.0}, "Y2": {"Vzz_1e21_V_per_m2": -2.2, "asymmetry": 0.16}, "Ga": {"Vzz_1e21_V_per_m2": -0.1, "asymmetry": 0.0, "isotope": "69Ga", "quadrupole_coupling_size_MHz": 0.41, "highest_NQR_line_MHz": 0.205}, "As": {"Vzz_1e21_V_per_m2": 1.43, "asymmetry": 0.83, "Vzz_axis": "at 49° to its shortest bond (to Y)", "isotope": "75As", "quadrupole_coupling_size_MHz": 10.8, "highest_NQR_line_MHz": 5.98}, "Se1": {"Vzz_1e21_V_per_m2": -1.37, "asymmetry": 0.0}, "Se2": {"Vzz_1e21_V_per_m2": -2.45, "asymmetry": 0.6}}}, "structure": {"cell": {"a": 8.221, "c": 20.206}, "sites": [["Y", "6c", 0, 0, 0.2545], ["Y", "18h", 0.1644, 0.8356, 0.079], ["Ga", "3a", 0, 0, 0], ["As", "9e", 0.5, 0, 0], ["Se", "3b", 0, 0, 0.5], ["Se", "9d", 0.5, 0, 0.5]], "relaxed_in": "r²SCAN", "starting_structure": "a calculated one from the Alexandria database"}, "ground_state": {"method": "r²SCAN", "program": "dft", "energy_above_hull_meV_per_atom": 8, "magnetic_order": "none"}, "notes_on_the_results": {"notes": ["By Löwdin's projections, As's p orbital along the axis of Vzz holds 1.37 electrons, and the two across it 1.35 each on average. These counts move charge from anions to cations, so they compare only between sites with like neighbours, and to about 0.03 electron. In our tests an imbalance of under 0.2 electron followed the gradient poorly.", "At Y1, Y2, Ga, Se1 and Se2, a coarser mesh of k-points may change the gradient by up to a quarter, or by 0.04 × 10²¹ V/m² where it is small.", "Where the asymmetry is near 1, Vzz's sign and axis say little."]}, "run_times": {"this_property": ["r²SCAN single point with electric field gradients, 2 runs (16 atoms): 12 s (6×6×6 k-mesh) and 17 s (8×8×8 k-mesh) on 16 vCPUs (AMD EPYC).", "r²SCAN single point (16 atoms, 8×8×8 k-mesh): 25 s on 16 vCPUs (AMD EPYC).", "Together these used 14 vCPU-minutes."]}}